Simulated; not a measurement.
{"formula": "MnFeIrAl", "space_group": "F-43m", "property": "magnetic ground state among collinear orders", "method": {"name": "r²SCAN", "program": "dft", "known_error": "On metals of V to Ni other than oxides and halides in our tests, it told rightly whether a magnet has a net moment or is an antiferromagnet in 82 of 96, made strong magnets' net moments 14% too large on average, and gave moments to 13 of 22 that have no magnetic order. Its competing phases and elements may have used any of our builds. Put on one zero, their energies agreed within 0.13 meV per atom in nine of ten, but about one magnetic run in fifty ended in another state."}, "notes": ["The moments are spins alone, and a site's is that within a sphere whose radius is about 0.4 of its atom's shortest bond.", "The values with spin–orbit coupling rest on a further run, with no atom moved and the spins started along c. All the others leave it out.", "r²SCAN puts the magnetic metals Cr, Fe and Co too low in energy beside many of their compounds, so one that has been made can seem unstable, most of all where that element is among its competing phases.", "Plain r²SCAN's moments in the antiferromagnetic metals that we tested were about right where the measured ones are large, but 1 to 2 μB too high where those are about 2 μB or less. Plain r²SCAN also gives moments, small or large, to many metals that have no magnetic order."], "caution": "Some of these results are doubtful; see the notes after them.", "structure": {"cell": {"a": 5.95}, "sites": [["Mn", "4a", 0, 0, 0], ["Fe", "4c", 0.25, 0.25, 0.25], ["Ir", "4d", 0.75, 0.75, 0.75], ["Al", "4b", 0.5, 0.5, 0.5]], "relaxed_in": "r²SCAN", "starting_structure": "a calculated one from the Open Quantum Materials Database"}, "values": {"magnetic_order": "antiferromagnetic", "kind_of_order_is_decided_in_this_method": true, "net_moment_μB_per_formula_unit": 0.0, "site_moments_μB": {"Mn": [3.45, -3.45], "Fe": [2.22, -2.22], "Ir": [0.09, -0.09]}, "with_spin_orbit": {"sizes_of_spin_moments_μB": {"Mn": 3.43, "Fe": 2.2}}, "without_it_on_the_same_k_points": {"sizes_of_spin_moments_μB": {"Mn": 3.45, "Fe": 2.2}}, "list_of_orders_from_another_structure_or_filling": [{"order": "the ground state's order (spins opposed in 1/4 of the Fe–Mn pairs at 2.58 Å, 3/4 at 4.95 Å and all of the Fe–Fe pairs at 5.97 Å)", "energy_meV_per_magnetic_atom": -140}, {"order": "spins opposed in 1/4 of the Fe–Mn pairs at 2.58 Å, 7/12 at 4.95 Å and 2/3 of the Fe–Fe pairs at 5.97 Å", "energy_meV_per_magnetic_atom": -116}, {"order": "spins opposed in half of the Fe–Mn pairs at 2.58 Å, half at 4.95 Å and 1/3 of the Fe–Fe pairs at 5.97 Å", "energy_meV_per_magnetic_atom": -109}, {"order": "Fe opposed to Mn (spins opposed in all of the Fe–Mn pairs at 2.58 Å, all at 4.95 Å and none of the Fe–Fe pairs at 5.97 Å)", "energy_meV_per_magnetic_atom": -3.3}, {"order": "parallel spins (2.8 μB on Fe)", "energy_meV_per_magnetic_atom": 0}]}, "ground_state": {"method": "r²SCAN", "program": "dft", "energy_above_hull_meV_per_atom": 87}, "notes_on_the_results": {"notes": ["By their coarse meshes of k-points, the list's energies can be several meV off.", "The runs in the list of orders had another structure, spin state or filling of the orbitals than the ground state, so their energies don't measure the coupling of its spins.", "Spins are opposed in 1/4 of the Fe–Mn pairs at 2.58 Å.", "This is the lowest state found from 12 collinear starts. The list's distances and energies, per Mn or Fe atom, are from rougher runs with fewer k-points, on the structure to which parallel spins first relaxed. With the two compared states relaxed and with the full k-points, this state lies 112 meV per Mn or Fe atom below parallel spins. The list leaves out further states, from −101 up.", "Parallel spins gain 45 meV per Mn or Fe atom by a distortion that changes the crystal's symmetry, to which an opposed order led, and the comparison allows for that.", "In its magnetic order, a distortion strains the crystal by up to 1.1% and shifts atoms by up to 0.04 Å, which is averaged out in the structure that is given."]}}